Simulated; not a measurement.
{"formula": "Ca3Zn4Ge4", "space_group": "Immm", "property": "optical response and colour of a metal", "method": {"name": "r²SCAN", "program": "dft", "known_error": "In our tests on 21 metals, its reflectance near 633 nm missed the measured one by 4 percentage points in the median, but by 19 to 28 in copper, TiN and AuAl₂, and in an earlier test by 38 in VN."}, "notes": ["The spectrum is that of independent particles, without local fields or spin–orbit coupling. The free electrons' damping isn't calculated, but taken as 0.1 eV. The transitions between bands are smeared by 0.1 eV, and their lifetimes, which would smooth peaks and dips, are left out.", "A reflectance is a flat surface's at normal incidence, and the colour is that of its mirror reflection in daylight. They and ε are means over polarisations. The film is free-standing and has that mean ε, and the sunlight is AM1.5G. The sphere is far smaller than the wavelength, and a value for a range is a mean over photon energy.", "The lowest plasmon is taken as the first energy at which ε₁ rises through zero with an ε₂ under 2, or under 5 if that zero is sharp. The strongest peak of energy loss can lie far higher. Over 8 eV ε₁ often grazes zero, so the plasmon can be many eV wide, and another zero could have counted. Its energy hasn't been tested against measurement."], "structure": {"cell": {"a": 4.233, "b": 4.215, "c": 25.147}, "sites": [["Ca", "2a", 0, 0, 0], ["Ca", "4j", 0.5, 0, 0.3533], ["Zn", "4i", 0, 0, 0.2507], ["Zn", "4j", 0.5, 0, 0.0946], ["Ge", "4i", 0, 0, 0.4511], ["Ge", "4j", 0.5, 0, 0.1911]], "relaxed_in": "r²SCAN", "starting_structure": "a calculated one from the Open Quantum Materials Database"}, "values": {"unscreened_plasma_energy_of_free_electrons_eV": 3.43, "least_unscreened_plasma_energy_over_polarisations_eV": 1.42, "polarisation_of_plasmon_and_onset": "along b", "lowest_plasmon_eV": 13.75, "interband_onset_eV": null, "reflectance_percent": {"450 nm": 53, "550 nm": 48, "633 nm": 43, "650 nm": 42}, "permittivity_at_633_nm": {"ε1": 15, "ε2": 17}, "interband_ε2": {"0.5 eV": 13, "0.75 eV": 13, "1 eV": 11, "1.25 eV": 11, "1.5 eV": 9.9, "2 eV": 17, "3 eV": 19, "5 eV": 7.4}, "colour_CIELAB": {"L*": 75, "a*": -2, "b*": -5, "C*": 6}, "sunlight_absorbed_by_an_opaque_piece_percent": 53, "daylight_through_a_10_nm_film_percent": 22, "width_of_hyperbolic_range_eV": 0.28, "absorption_of_a_small_sphere_in_water_um2_per_um3": {"400 to 700 nm": 8.9, "700 to 1350 nm": 7.7}, "mean_interband_ε2_from_800_to_2500_nm": 12}, "ground_state": {"method": "r²SCAN", "program": "dft", "energy_above_hull_meV_per_atom": 9, "magnetic_order": "none"}, "notes_on_the_results": {"notes": ["The free electrons' plasma energy is 3.43 eV (4.0 along a, 4.2 along b and 1.4 along c). The plasmon is given for light polarised along b, where the crystal conducts best. That polarisation's ε₁ first rises through zero at 1.18 eV, but with an ε₂ of 6.9 that is too damped to count as a plasmon. The lowest zero that is sharp, or has little loss, is the plasmon at 13.75 eV.", "Up to 8 eV, the mean ε₂ of the transitions between bands has a local peak of 22 at 2.8 eV. For light polarised along b, the ε₂ of the transitions between bands is already over 1 at 0.3 eV, the lowest energy that is looked at, so no onset is given. A clear window, in which it stays under 1 just above the plasmon, is looked for only where the plasmon lies under 5 eV.", "At 633 nm, by axis, ε is 11 + 5.4i along a, 15 + 11i along b and 21 + 33i along c. Depending on the polarisation, it reflects 32% along a, 41% along b and 57% along c, a contrast of 25 points.", "Between 0.5 and 5 eV, a small sphere of it in water absorbs with its most prominent peak at 1.07 eV, where its cross-section for each volume is 12 μm² per μm³ and ε is −1.6 + 5.9i for the polarisation that absorbs most. By 5 eV that cross-section has risen further, to 69. The sphere's plasmon needs ε₁ near −3.5 and a small ε₂.", "From 0.34 eV to 0.62 eV the crystal is hyperbolic: ε₁ is negative for one polarisation and positive for another, and in both larger in size than ε₂. The loss matters least at 0.48 eV, where ε is −56 + 19i along a, −61 + 25i along b and 27 + 24i along c. Its lower end is set by the positive ε₁, and just beyond it ε is 25 + 25i along c. Its upper end is set by the positive ε₁, and just beyond it ε is 25 + 25i along c."]}, "run_times": {"this_property": ["r²SCAN single point with independent-particle optics (11 atoms, 256 k-points, 128-point k-mesh for the optics, 149 bands, k·p interpolation between the k-points): 2.2 min on 4 vCPUs (AMD EPYC)."]}}